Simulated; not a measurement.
{"formula": "Cs3B6H12Se4Br", "space_group": "P6_3mc", "property": "surface energy and band edges", "of": {"face": "(1 0 -1 0)", "termination": "half a plane of H2Br2, with 2 H at 0.96 Å beneath it as cut"}, "method": {"name": "r²SCAN on a slab, with HSE06 for the band edges that are marked so", "program": "dft", "known_error": "In our tests on ten faces, ionisation energies were on average 0.4 eV off in HSE06 and 0.8 in r²SCAN, and up to 1.1 and 1.7 too low (MgO), and seven faces' affinities 0.3 and 0.4 eV off on average, and up to 0.9 and 1.2; the surface energy is untested."}, "notes": ["The band edges are the crystal's own, and leave out the face's states in the gap.", "The cut leaves half of one plane on each side, and a face that ends in a whole plane can have very different values.", "The cut breaks 8.4 Cs–H (3.16 to 3.40 Å), 6.3 Cs–Br (3.63 to 3.67 Å) and 4.2 Cs–Se (3.82 Å) bonds per nm², for the two new faces together.", "The slab is bare and stoichiometric. A learned potential (PET-OMat) chose its cut and starting positions, from which r²SCAN relaxed it, with its middle held. A reconstruction may have been missed.", "The remaining notes are on the crystal's structure and ground state.", "The gap in r²SCAN is typically 20 to 30% too narrow, by our tests."], "values": {"surface_energy_J_per_m2": 0.16, "ionisation_energy_eV": 6.36, "electron_affinity_eV": 1.34, "ionisation_energy_hse06_eV": 6.75, "electron_affinity_hse06_eV": 1.13, "gap_at_face_eV": 4.77, "filled_surface_states_above_valence_top_eV": 0.25, "tensile_surface_stress_averaged_over_directions_N_per_m": 0.0, "outer_atoms_move_out_from_slab_middle_A": {"H": 0.0, "Br": -0.33}}, "structure": {"cell": {"a": 10.721, "c": 8.887}, "sites": [["Cs", "6c", 0.1558, 0.8442, 0], ["B", "6c", 0.2308, 0.7692, 0.3657], ["B", "6c", 0.4363, 0.5637, 0.6689], ["H", "6c", 0.4338, 0.5662, 0.8046], ["H", "6c", 0.4963, 0.5037, 0.6174], ["H", "12d", 0.1076, 0.4044, 0.3236], ["Se", "2b", "1/3", "2/3", 0.2765], ["Se", "6c", 0.2258, 0.7742, 0.5969], ["Br", "2a", 0, 0, 0.254]], "relaxed_in": "r²SCAN", "starting_structure": "a calculated one from the Materials Project", "slab": {"atoms": 156, "thickness_A": 27.9, "surface_cell": {"a": 8.89, "b": 10.72, "gamma": 90.0}}}, "ground_state": {"method": "r²SCAN", "program": "dft", "energy_above_hull_meV_per_atom": 0, "magnetic_order": "none"}, "notes_on_the_results": {"notes": ["Another cut of this face gives 0.14 J/m²."]}, "run_times": {"this_property": ["The learned potential PET-OMat, first guess at the structure, which DFT may not use (52 atoms): 9 s on 4 vCPUs (Intel Xeon).", "The learned potential PET-OMat, screening and relaxations of candidate slabs, 5 runs: from 3.1 min (at most 128 atoms, 1 face) to 12 min (at most 200 atoms, 4 faces) on 16 vCPUs (AMD EPYC), summing to 29 min.", "r²SCAN relaxation in a fixed cell, 8 runs (cell with vacuum): from 36 s (104 atoms, 4 k-points, 6 steps) to 88 s (156 atoms, 4 k-points, 6 steps) on 16 vCPUs (AMD EPYC), summing to 7.6 min.", "r²SCAN single point, 20 runs: from 25 s (104 atoms, 2 k-points, cell with vacuum) to 3.8 min (156 atoms, 36 k-points, cell with vacuum) on 16 vCPUs (AMD EPYC), summing to 23 min.", "r²SCAN single point, 3 runs (52 atoms): from 24 s (12 k-points) to 43 s (18 k-points) on 4 vCPUs (AMD EPYC), summing to 1.7 min.", "r²SCAN single point with band energies, 4 runs (156 atoms, 6 k-points, cell with vacuum): from 2.7 min to 3.6 min (both of those: bands at 10 k-points) on 16 vCPUs (AMD EPYC), summing to 12 min.", "r²SCAN single point with band energies (52 atoms, 12 k-points, bands at 1 k-point): 21 s on 4 vCPUs (AMD EPYC).", "HSE06 single point with band energies (52 atoms, 12 k-points, bands at 2 k-points): 78 s on 32 vCPUs (AMD EPYC).", "HSE06 single point, 4 runs (104 atoms, cell with vacuum): from 2.1 min (2 k-points) to 3.5 min (4 k-points) on 16 vCPUs (AMD EPYC), summing to 10 min.", "Together these used 23 vCPU-hours.", "These runs were for 7 cuts of its faces together."]}}